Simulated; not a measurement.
{"formula": "SrZn5Ga7", "space_group": "Imm2", "property": "orbital make-up of the electronic states", "method": {"name": "r²SCAN, with Löwdin's projections of the states", "program": "our DFT code", "known_error": "In our tests on 61 crystals, our DFT code and VASP agreed within 0.05 eV on a centre and 1 point on a share nine times in ten, but another choice of orbitals often changes a share by 10 to 60% of itself, and typically moves a centre by 0.1 eV, or by 0.3 for an early metal's d and 0.7 for a metal's p."}, "notes": ["Our DFT code projects the states on free atoms' orbitals, made orthogonal by Löwdin's method, and our own script averages over energy, so counts and shares are approximate.", "A shell's centre is the mean energy of the middle 80% of its filled states, over all its element's atoms, and its marks are the means around their 10% and 90% points. Its count includes its share of the bonds, so a formally empty shell has one too.", "In our tests against measurement (in arXiv:1505.05245 and arXiv:2007.11150), r²SCAN put the d states of Zn and Cd 1.6 to 3.2 eV too high.", "Energies are from the Fermi level, and states are counted down to −17 eV. A shell may have gaps between its marks, so its centre is a mean and needn't be a level. Weight in a distant band can pull a mark far out, and the centre too.", "Densities of states are of both spins, and are converged to about 5%, except beside narrow peaks and in dips. Those at the Fermi level are averaged over about 0.1 eV, so beside a steep edge they take in its tail.", "The rest of the states lies in shells that aren't named, such as most elements' outer s, or in no orbital, as between the atoms. Most metals' empty p shells aren't projected on, so their neighbours' counts and shares take in part of that weight.", "The empty d shell of Sr is projected on for the shares, and not for the counts.", "The d shell of Sr is wide enough to take in part of the neighbours' states, so its weight at the Fermi level can be too high."], "values": {"filled_shells": {"Zn 3d": {"electrons_per_atom": 10.0, "centre_eV": -8.01, "lower_mark_eV": -8.4, "upper_mark_eV": -7.6}, "Ga 4s": {"electrons_per_atom": 1.4, "centre_eV": -6.03, "lower_mark_eV": -10.1, "upper_mark_eV": -1.3}, "Ga 4p": {"electrons_per_atom": 2.5, "centre_eV": -4.01, "lower_mark_eV": -8.8, "upper_mark_eV": -0.9}}, "states_at_the_fermi_level_per_eV_per_atom": 0.3, "mean_states_per_eV_per_atom_in_ranges_from_the_fermi_level": {"−1.5 to 0 eV": 0.29, "−0.3 to 0 eV": 0.27, "0 to 0.3 eV": 0.33, "0 to 1.5 eV": 0.35}, "shares_at_the_fermi_level_percent": {"Ga 4p": 46, "Ga 4s": 21, "Sr 4d": 7, "Zn 3d": 2, "the rest": 23}, "states_at_the_fermi_level_per_eV_per_atom_of_its_element": {"Sr 4d": 0.29, "Zn 3d": 0.012, "Ga 4s": 0.12, "Ga 4p": 0.26}}, "structure": {"cell": {"a": 5.557, "b": 9.057, "c": 9.08}, "sites": [["Sr", "2a", 0, 0, 0], ["Zn", "2b", 0, 0.5, 0.2775], ["Zn", "8e", 0.2508, 0.2468, 0.7489], ["Ga", "2a", 0, 0, 0.3542], ["Ga", "2a", 0, 0, 0.6459], ["Ga", "2b", 0, 0.5, 0.7189], ["Ga", "4d", 0, 0.2873, 0.4978], ["Ga", "4d", 0, 0.3539, 0.9992]], "relaxed_in": "r²SCAN", "starting_structure": "a calculated one from the Alexandria database"}, "ground_state": {"method": "r²SCAN", "program": "our DFT code", "energy_above_hull_meV_per_atom": 119, "magnetic_order": "none"}, "notes_on_the_results": {"notes": ["Within 1.5 eV of the Fermi level the density of states, per eV and atom and averaged over about 0.1 eV, is highest (0.42) at the upper end of that range. Within 1.5 eV of the Fermi level it is lowest (0.27) at the lower end of that range."]}, "run_times": {"this_property": ["Our DFT code, r²SCAN single point with density of states, 2 runs (13 atoms, 8×8×8 k-mesh, 14×14×14 k-mesh for the density of states): 4.0 to 4.3 min each on 16 vCPUs (Intel Xeon).", "Of these, the runs added for the analysis of the shells (methods run: r²SCAN) used 69 vCPU-minutes.", "Of these, the runs added for the analysis of the Fermi level (methods run: r²SCAN) used 65 vCPU-minutes.", "A calculation may also rest on runs that weren't added for it."]}}